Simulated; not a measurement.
{"material": "amorphous Ge₄₀In₁₄Se₄₆", "nominal_atomic_percent": {"Ge": 40.0, "In": 14.0, "Se": 46.0}, "how_its_cells_were_made": "A learned potential (a NEP) cooled 6 melts of about 100 atoms (starting temperature 1200 K) at 0.7 K/ps, under 0.3 GPa, and another, PET-MAD, annealed them. VASP, in r²SCAN+rVV10 without spin, then relaxed each glass's atoms and volume at 0 K. The melts were cooled under a load, which was chosen to bring six trial glasses near their measured densities. So fast a quench leaves more disorder than a real glass has, and the composition may really crystallise or unmix.", "cell": "Number 2 of 6. One cell's values scatter about the glass's.", "atoms_in_the_cell": {"Ge": 40, "In": 14, "Se": 46}, "structure": {"method": "A learned potential's quench, last relaxed in r²SCAN+rVV10 by our DFT code.", "cubic_cell_side_angstrom": 13.753, "positions_angstrom": {"Ge": [[3.51, 12.96, 1.26], [5.17, 10.05, 9.45], [5.02, 12.06, 4.68], [2.3, 1.6, 3.88], [13.2, 7.88, 10.26], [5.03, 4.48, 9.02], [11.42, 13.61, 7.24], [5.0, 9.61, 5.07], [11.49, 6.63, 9.09], [7.47, 9.01, 4.88], [6.92, 3.28, 0.75], [0.94, 10.34, 3.29], [9.52, 12.18, 11.84], [7.64, 11.16, 1.04], [11.6, 0.76, 9.68], [3.46, 5.66, 1.32], [6.17, 0.64, 7.35], [7.47, 4.17, 5.56], [1.66, 2.88, 10.32], [7.12, 13.32, 5.14], [8.92, 8.29, 11.04], [7.84, 1.67, 11.56], [0.94, 8.86, 13.26], [12.57, 4.53, 8.39], [10.58, 11.37, 6.18], [8.26, 12.98, 2.87], [1.17, 12.27, 1.6], [10.04, 8.04, 7.65], [13.12, 10.29, 5.38], [12.93, 2.8, 10.21], [1.37, 2.8, 6.67], [8.13, 1.65, 2.15], [9.3, 1.63, 9.66], [11.56, 3.95, 6.14], [6.73, 3.14, 7.71], [10.16, 7.86, 5.16], [9.69, 5.33, 5.18], [2.59, 5.2, 9.87], [3.06, 8.9, 3.57], [9.65, 4.87, 2.72]], "In": [[13.55, 6.38, 3.32], [5.56, 9.8, 13.12], [6.47, 5.34, 11.13], [12.03, 6.04, 12.83], [0.41, 2.69, 0.22], [2.08, 12.73, 7.57], [4.61, 2.55, 13.19], [10.62, 9.72, 2.71], [0.93, 9.71, 9.19], [5.56, 6.63, 7.6], [11.95, 1.18, 3.97], [2.63, 11.93, 11.28], [4.02, 5.09, 3.89], [8.12, 10.94, 9.56]], "Se": [[7.49, 5.38, 1.8], [2.2, 6.86, 4.65], [5.6, 1.77, 10.85], [4.38, 12.34, 9.01], [11.73, 13.2, 11.65], [12.05, 3.24, 12.48], [0.61, 11.44, 13.21], [13.44, 13.53, 5.91], [7.17, 7.46, 12.48], [9.81, 10.59, 13.72], [2.68, 1.63, 8.51], [6.7, 2.51, 4.01], [13.55, 8.79, 1.84], [2.15, 1.61, 12.34], [10.6, 12.67, 3.35], [2.84, 13.06, 4.95], [4.49, 12.85, 12.87], [4.86, 11.36, 2.34], [10.35, 1.83, 6.12], [1.05, 5.12, 1.19], [3.66, 3.08, 5.5], [1.13, 5.13, 7.74], [8.2, 0.06, 13.23], [4.34, 8.91, 7.3], [7.89, 7.73, 8.67], [6.16, 6.19, 4.98], [1.49, 10.13, 6.69], [0.53, 12.3, 9.67], [3.73, 8.08, 1.34], [10.35, 2.65, 2.06], [8.25, 13.63, 8.43], [8.29, 3.79, 12.58], [7.8, 9.08, 2.46], [12.27, 8.83, 12.25], [0.6, 6.16, 11.48], [8.82, 3.79, 8.78], [3.04, 9.3, 10.84], [4.04, 5.13, 12.8], [8.03, 11.2, 6.18], [12.63, 7.6, 5.56], [10.12, 5.99, 10.96], [10.83, 10.19, 8.49], [13.6, 0.63, 1.79], [13.23, 3.77, 4.39], [11.2, 6.4, 1.67], [4.09, 1.39, 2.04]]}}, "density": {"method": "The volume that VASP's r²SCAN+rVV10 gave after the learned potential's quench.", "known_error": "It was about 4% under the measured density in 32 chalcogenide glasses and films.", "g_per_cm3": 5.2}, "thermal_conductivity": {"method": "Calculated by the harmonic theory of Allen and Feldman, in r²SCAN+rVV10 without spin, by our plane-wave PAW DFT code. That relaxed the cell's atoms again at its volume, to 0.003 eV/Å, and found its force constants by perturbation theory, at 300 eV and Γ. They were interpolated to 4×4×4 wavevectors. The long-ranged forces of the Born charges are left out in this cell, where the filled and empty levels at that k-point, which may be a defect's, lie within 0.5 eV, and the levels there are smeared by 0.05 eV. A mode's diffusivity sums its couplings to the others by the heat flux, and we gave that sum's delta function a Gaussian's standard deviation of 0.41 meV, which is four spacings of the lower half of the modes. The modes have Bose–Einstein statistics, and the structure is frozen at every temperature. Anharmonicity, the long free paths of sound waves, any electrons' heat and a film's interfaces are left out.", "known_error": "It usually reads low, and it failed its check on changes. For about 35 chalcogenide glasses and films at room temperature, it gave a median of about 0.75 of the measured value, and 0.6 to 1.15 for eight in ten. Most bulk selenides read about 0.7, as did Ge₂Sb₂Te₅, the best-measured film, while one laboratory's films and two Te-rich glasses mostly read high. It followed the changes among bulk Ge–Ga–Se glasses, but among like tellurides it did worse than assuming none. Other temperatures are unchecked, and many such glasses soften or crystallise below 600 K.", "at_300_k_w_per_m_k": 0.232, "along_x_y_and_z_at_300_k_w_per_m_k": [0.218, 0.222, 0.257], "by_temperature_w_per_m_k": {"100 K": 0.205, "150 K": 0.221, "200 K": 0.227, "250 K": 0.231, "300 K": 0.232, "400 K": 0.234, "500 K": 0.235, "600 K": 0.236}}, "run_times": ["r²SCAN+rVV10 relaxation, perturbation theory and Allen–Feldman sums in our DFT code (100 atoms): 912 s on 16 vCPUs (AMD EPYC)."]}